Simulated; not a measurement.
{"material": "amorphous SiO₂/largely crystalline HfO₂ with an oxide layer of 50% Rb and 50% Tb", "family": "dipole layers between amorphous silica and largely crystalline hafnia", "design": {"dopant": "Rb", "codopant": "Tb", "share": 50}, "added_cations_1e14_per_cm2": {"Rb": 3.63, "Tb": 3.63}, "method": "Learned potentials made this structure. NEP89 quenched the two films, and PET-MAD relaxed them, and then, with every mass set to 25 u, melted the middle of the stack at 5000 K, held it at 3200 K for 4.5 ps, cooled it to 1400 K in 9 ps and then to 100 K, and relaxed it. r²SCAN in our DFT code at 500 eV (PAW, Γ point, dipole correction) then relaxed it for up to 12 steps, towards 0.12 eV/Å. Atoms tagged 0 stayed where the potentials put them, and those tagged 2 moved as one body. The undoped stacks' and crystalline oxides' values were calculated beforehand in our DFT code, with the same PAW files. A threshold shift is the vacuum step of a blank, which is the same stack with a layer of HfO₂, less this stack's. The learned potential is poor for open 4f shells, so it melted Y in place of Tb, and only the DFT relaxation tells the two apart. There Tb is trivalent, with its 4f electrons held in the core, so their levels are left out of the gap.", "check_against_measurements": "This method missed its check: for six elements, differences between mean shifts were 0.32 V off, where 0.25 was allowed and predicting no change gives 0.44. That supports a large change's direction, and not its size. The other quantities are unchecked. No measured shift was compared for Rb. No measured shift was compared for Tb.", "limits": "There is no silicon channel, gate metal or fixed charge, and the layer was put at the interface by hand. The potentials have no explicit long-range electrostatics. PET-MAD's energies favour large dipoles more than r²SCAN's do, so it probably exaggerates differences between layers. The slab's free faces can set its gap. The melt's height is fixed by an assumed volume for each oxide, which the added thickness mostly repeats.", "note": "This is one small glass. Its step scatters from glass to glass by 0.6 to 1.2 V, depending on the layer, so only the mean of many is a prediction. A state's shares are as our DFT code divides it among the atoms, and another division would give other shares.", "caution": "Some of these results are doubtful; see the notes after them.", "zero_of_the_shifts": "The blank only adds HfO₂ to HfO₂, which should shift nothing, yet its vacuum step lies 0.26 ± 0.05 V from that of the stack with no layer, for an unknown cause. So the zero of these shifts is unsure by about that much, and those from the blank were mostly more negative than the measured ones.", "threshold_shift_of_all_cells_V": {"mean": -1.155, "standard_error": 0.095, "cells": 125, "mean_from_the_stack_with_no_layer": -0.887}, "r2SCAN": {"vacuum_step_hafnia_less_silica_eV": 0.186, "slab_gap_eV": 3.45, "highest_filled_state_shares": {"O": 0.94, "Si": 0.01, "Hf": 0.04, "Tb": 0.01, "Rb": 0.0}, "lowest_empty_state_shares": {"O": 0.66, "Si": 0.26, "Hf": 0.0, "Tb": 0.02, "Rb": 0.06}, "threshold_shift_V": -2.189, "largest_force_left_eV_per_angstrom": 0.097, "dopants": {"Rb": {"effective_coordination_number": 5.18, "oxygen_bond_angstrom": 2.929, "share_of_its_oxygens_on_Si": 0.85, "share_of_its_oxygens_on_Hf": 0.2}, "Tb": {"effective_coordination_number": 5.63, "oxygen_bond_angstrom": 2.263, "share_of_its_oxygens_on_Si": 0.33, "share_of_its_oxygens_on_Hf": 0.76}}, "Si_O_Si_bridges": 44, "oxygens_on_one_Si": 9, "O_O_bonds": 0}, "structure_from_the_learned_potentials": {"cell_angstrom": [10.5, 10.5, 30.0], "elements": "O O Si O Si Si Si O O O O Si O O O O O O O Si O Si O Si O Si Si O O Si O Si O O O O O Si O O Si O Si Si O O Si O O O O Si Si O O O Si O Si O O O O O O O O Si O Si Si O Hf O O Hf O Hf O O Hf O Hf O O O O O Hf Hf O O Hf O O O O Hf O O Hf O O O O O O O Hf Hf O O O O Hf O Hf O Hf Hf O O Hf Hf Hf O O Hf O O Hf O Hf O O O O Hf O Hf O O O O O Tb O O O Tb Rb O Tb Rb Tb O Rb O Rb O", "tags": "0111000110110110100101010110110110111100010001011111101100011000100111012211111112222121122112112121121111221221212222211222112122222111221121211111111111111111", "positions_angstrom": [[1.367, 3.552, 9.333], [1.52, 3.835, 11.93], [6.782, 4.988, 9.876], [3.531, 9.665, 15.396], [2.68, 0.043, 7.538], [1.785, 3.06, 7.836], [7.221, 2.867, 6.222], [0.772, 0.21, 12.08], [8.991, 9.663, 11.171], [1.906, 1.447, 7.77], [8.066, 1.642, 10.41], [3.723, 7.109, 13.91], [5.672, 4.278, 8.925], [5.016, 9.343, 17.56], [4.202, 5.972, 12.776], [3.459, 10.0, 8.884], [4.523, 8.418, 13.345], [0.466, 3.497, 6.911], [2.461, 7.602, 8.863], [10.494, 1.139, 13.306], [6.526, 1.433, 5.82], [0.558, 7.32, 13.603], [8.234, 2.994, 7.574], [7.776, 0.077, 10.615], [9.153, 5.465, 6.844], [4.303, 6.282, 11.186], [8.808, 0.24, 15.415], [6.089, 9.77, 7.054], [7.617, 0.255, 14.337], [4.864, 9.482, 14.566], [8.081, 5.749, 9.162], [0.08, 9.439, 11.249], [9.149, 1.609, 12.576], [5.876, 3.805, 6.434], [0.716, 2.336, 14.116], [0.491, 5.606, 10.76], [6.668, 10.426, 11.822], [1.778, 4.618, 10.492], [10.291, 7.312, 8.157], [7.688, 7.738, 7.632], [4.943, 3.433, 7.745], [10.132, 0.064, 14.498], [8.811, 6.591, 7.965], [9.366, 3.856, 6.691], [3.839, 0.305, 6.39], [3.854, 7.849, 10.908], [5.399, 0.698, 6.786], [3.266, 5.255, 10.41], [9.246, 3.953, 12.161], [5.85, 6.085, 10.714], [2.143, 7.33, 13.696], [0.117, 4.736, 12.149], [8.142, 2.725, 11.725], [5.242, 8.067, 8.844], [7.249, 3.919, 10.932], [8.82, 1.701, 16.183], [3.756, 8.474, 9.416], [8.5, 3.417, 5.302], [6.584, 8.789, 8.222], [6.829, 2.371, 12.796], [0.08, 5.73, 13.428], [1.533, 9.385, 7.241], [3.312, 3.668, 7.535], [7.314, 9.8, 9.27], [4.043, 6.692, 15.409], [0.505, 9.265, 9.634], [5.182, 1.82, 7.977], [7.562, 2.532, 17.086], [5.144, 0.468, 13.81], [6.619, 0.817, 13.224], [1.046, 8.33, 8.42], [0.196, 8.124, 12.209], [8.508, 9.551, 23.164], [5.01, 0.486, 24.691], [6.22, 2.572, 16.287], [10.356, 8.139, 16.927], [1.166, 6.709, 17.401], [4.992, 5.337, 19.492], [8.749, 6.861, 17.469], [5.034, 9.26, 20.988], [10.341, 2.88, 20.522], [10.256, 5.419, 22.882], [1.504, 4.3, 23.168], [3.258, 0.163, 22.879], [3.257, 5.41, 22.873], [10.218, 4.542, 19.133], [10.258, 0.168, 22.871], [10.169, 1.451, 18.968], [1.681, 5.166, 18.695], [6.758, 6.886, 24.264], [1.506, 0.485, 24.692], [6.675, 4.214, 19.06], [4.827, 10.346, 19.259], [1.504, 2.927, 24.642], [3.157, 9.102, 19.192], [1.318, 6.722, 20.28], [5.003, 2.928, 24.646], [8.38, 5.379, 18.818], [3.256, 2.884, 22.686], [10.006, 9.092, 19.004], [6.854, 2.766, 20.552], [8.505, 5.739, 24.698], [3.444, 6.516, 18.809], [1.582, 4.069, 20.907], [3.44, 4.002, 19.016], [1.516, 1.607, 20.758], [10.257, 8.142, 22.685], [6.757, 8.14, 22.681], [6.745, 7.956, 20.564], [10.258, 6.889, 24.27], [5.008, 5.737, 24.687], [4.969, 6.743, 20.929], [10.258, 2.892, 22.684], [8.509, 4.048, 20.997], [3.258, 6.884, 24.261], [3.258, 8.136, 22.677], [10.259, 1.635, 24.266], [6.759, 0.167, 22.874], [6.758, 1.633, 24.269], [3.277, 2.597, 20.493], [8.469, 1.502, 20.928], [8.509, 0.485, 24.692], [1.507, 9.55, 23.163], [3.258, 1.633, 24.27], [10.226, 7.918, 20.645], [5.037, 4.02, 21.076], [8.507, 8.18, 24.637], [3.1, 7.735, 20.591], [5.007, 8.178, 24.635], [8.51, 2.927, 24.639], [5.007, 4.295, 23.167], [6.758, 5.415, 22.876], [8.508, 4.302, 23.169], [6.432, 6.763, 18.812], [3.324, 1.188, 18.906], [8.521, 9.278, 21.093], [1.51, 8.179, 24.636], [5.009, 9.549, 23.163], [5.241, 1.532, 20.474], [8.621, 0.206, 19.463], [1.51, 5.738, 24.693], [1.319, 9.458, 17.124], [6.752, 2.888, 22.688], [1.425, 9.188, 21.068], [8.536, 6.778, 20.38], [10.384, 3.444, 15.914], [10.292, 7.798, 14.91], [1.434, 3.886, 17.122], [6.184, 8.782, 15.185], [1.425, 0.045, 19.155], [7.516, 7.807, 12.864], [6.936, 9.496, 19.157], [6.877, 8.334, 17.157], [3.512, 1.9, 16.234], [3.151, 8.194, 17.003], [8.447, 3.949, 17.103], [3.338, 1.369, 11.69], [7.431, 1.712, 18.531], [6.043, 4.598, 14.644], [8.696, 9.604, 16.557]]}, "structure_after_r2SCAN": {"cell_angstrom": [10.5, 10.5, 30.0], "elements": "O O Si O Si Si Si O O O O Si O O O O O O O Si O Si O Si O Si Si O O Si O Si O O O O O Si O O Si O Si Si O O Si O O O O Si Si O O O Si O Si O O O O O O O O Si O Si Si O Hf O O Hf O Hf O O Hf O Hf O O O O O Hf Hf O O Hf O O O O Hf O O Hf O O O O O O O Hf Hf O O O O Hf O Hf O Hf Hf O O Hf Hf Hf O O Hf O O Hf O Hf O O O O Hf O Hf O O O O O Tb O O O Tb Rb O Tb Rb Tb O Rb O Rb O", "tags": "0111000110110110100101010110110110111100010001011111101100011000100111012211111112222121122112112121121111221221212222211222112122222111221121211111111111111111", "positions_angstrom": [[1.367, 3.552, 9.333], [1.554, 3.888, 11.904], [6.789, 4.978, 9.883], [3.594, 9.552, 15.263], [2.68, 0.043, 7.538], [1.785, 3.06, 7.836], [7.221, 2.867, 6.222], [0.824, 0.217, 12.008], [9.022, 9.659, 11.158], [1.906, 1.447, 7.77], [8.123, 1.638, 10.394], [3.774, 7.052, 13.859], [5.672, 4.278, 8.925], [5.13, 9.359, 17.396], [4.16, 5.893, 12.714], [3.459, 10.0, 8.884], [4.608, 8.324, 13.256], [0.466, 3.497, 6.911], [2.461, 7.602, 8.863], [10.575, 1.123, 13.252], [6.526, 1.433, 5.82], [0.609, 7.325, 13.569], [8.234, 2.994, 7.574], [7.809, 0.076, 10.604], [9.153, 5.465, 6.844], [4.305, 6.271, 11.149], [8.925, 0.193, 15.339], [6.089, 9.77, 7.054], [7.726, 0.19, 14.271], [4.953, 9.389, 14.478], [8.081, 5.749, 9.162], [0.112, 9.441, 11.236], [9.23, 1.635, 12.557], [5.876, 3.805, 6.434], [0.867, 2.291, 14.026], [0.497, 5.619, 10.703], [6.708, 10.426, 11.801], [1.796, 4.643, 10.455], [10.291, 7.312, 8.157], [7.688, 7.738, 7.632], [4.943, 3.433, 7.745], [10.237, 0.017, 14.409], [8.811, 6.591, 7.965], [9.366, 3.856, 6.691], [3.839, 0.305, 6.39], [3.846, 7.834, 10.893], [5.399, 0.698, 6.786], [3.28, 5.264, 10.325], [9.271, 3.97, 12.116], [5.858, 6.08, 10.699], [2.19, 7.32, 13.701], [0.136, 4.758, 12.102], [8.186, 2.714, 11.714], [5.242, 8.067, 8.844], [7.253, 3.898, 10.924], [8.964, 1.669, 16.061], [3.756, 8.474, 9.416], [8.5, 3.417, 5.302], [6.584, 8.789, 8.222], [6.897, 2.345, 12.795], [0.124, 5.738, 13.381], [1.533, 9.385, 7.241], [3.312, 3.668, 7.535], [7.314, 9.8, 9.27], [4.145, 6.6, 15.333], [0.505, 9.265, 9.634], [5.182, 1.82, 7.977], [7.687, 2.475, 16.937], [5.229, 0.414, 13.805], [6.691, 0.787, 13.218], [1.046, 8.33, 8.42], [0.261, 8.118, 12.167], [8.635, 9.473, 23.022], [5.137, 0.408, 24.549], [6.365, 2.502, 16.099], [10.459, 8.071, 16.874], [1.276, 6.647, 17.286], [5.109, 5.27, 19.369], [8.863, 6.785, 17.376], [5.159, 9.183, 20.854], [10.46, 2.796, 20.377], [10.382, 5.341, 22.74], [1.63, 4.222, 23.026], [3.385, 0.085, 22.737], [3.383, 5.332, 22.731], [10.338, 4.452, 18.969], [10.385, 0.09, 22.729], [10.282, 1.382, 18.828], [1.817, 5.076, 18.588], [6.884, 6.808, 24.122], [1.632, 0.407, 24.55], [6.787, 4.143, 18.92], [4.953, 10.281, 19.134], [1.63, 2.849, 24.5], [3.301, 9.021, 19.064], [1.424, 6.655, 20.143], [5.129, 2.85, 24.504], [8.496, 5.293, 18.718], [3.382, 2.806, 22.544], [10.119, 9.013, 18.867], [6.972, 2.697, 20.42], [8.631, 5.661, 24.556], [3.547, 6.439, 18.7], [1.713, 4.008, 20.722], [3.582, 3.923, 18.873], [1.634, 1.552, 20.632], [10.383, 8.064, 22.543], [6.883, 8.062, 22.539], [6.862, 7.882, 20.441], [10.384, 6.811, 24.128], [5.134, 5.659, 24.545], [5.092, 6.667, 20.807], [10.385, 2.814, 22.542], [8.627, 3.989, 20.83], [3.384, 6.806, 24.119], [3.384, 8.058, 22.535], [10.385, 1.557, 24.124], [6.885, 0.089, 22.732], [6.884, 1.555, 24.127], [3.407, 2.529, 20.357], [8.586, 1.434, 20.777], [8.635, 0.407, 24.55], [1.634, 9.472, 23.021], [3.384, 1.555, 24.128], [10.342, 7.843, 20.523], [5.158, 3.941, 20.934], [8.633, 8.102, 24.495], [3.215, 7.66, 20.469], [5.133, 8.1, 24.493], [8.636, 2.849, 24.497], [5.133, 4.218, 23.025], [6.884, 5.337, 22.734], [8.634, 4.224, 23.027], [6.527, 6.705, 18.68], [3.448, 1.122, 18.784], [8.65, 9.214, 20.948], [1.636, 8.101, 24.494], [5.135, 9.472, 23.021], [5.377, 1.458, 20.335], [8.733, 0.137, 19.318], [1.636, 5.66, 24.551], [1.429, 9.39, 16.994], [6.879, 2.81, 22.546], [1.546, 9.11, 20.922], [8.654, 6.713, 20.244], [10.511, 3.467, 15.806], [10.286, 7.788, 14.839], [1.602, 3.819, 16.992], [6.289, 8.686, 15.048], [1.548, -0.027, 19.038], [7.638, 7.769, 12.826], [7.048, 9.425, 19.032], [6.988, 8.278, 17.049], [3.659, 1.844, 16.154], [3.247, 8.118, 16.922], [8.548, 3.9, 16.962], [3.299, 1.582, 12.126], [7.548, 1.643, 18.366], [6.172, 4.63, 14.608], [8.797, 9.581, 16.498]]}, "notes_on_the_results": {"known_limit": "Where our DFT code holds a lanthanide's 4f shell in the core, it uses pslibrary's PAW files with an added f projector. That projector was set by agreement with VASP, so a repeat in VASP isn't wholly independent. "}, "run_times": ["melt and quench of 2 cells with the learned potential PET-MAD, 64 runs (160 atoms): 2,003 to 4,885 s each on 4 vCPUs (AMD EPYC, Intel Xeon).", "r²SCAN relaxation in our DFT code, 125 runs (160 atoms): 117 to 984 s each on 16 vCPUs (AMD EPYC, Intel Xeon).", "HSE06 single point in our DFT code, 4 runs (160 atoms): 508 to 634 s each on 16 vCPUs (AMD EPYC)."]}